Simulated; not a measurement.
{"property": "capture of carriers at a defect's level", "host": "α-Al₂O₃", "formula": "Al2O3", "space_group": "R-3c", "defect": "Ca on a site of Al next to Zn on a site of Al", "symbol": "Ca_Al–Zn_Al", "level": "(+1/0)", "series": ["Capture at the levels of Ca_Al–Zn_Al in α-Al₂O₃", "Capture at the (+1/0) level of Ca_Al in α-Al₂O₃, alone and with a neighbouring defect", "Capture at the (+1/0) level of Zn_Al in α-Al₂O₃, alone and with a neighbouring defect"], "method": "Every value is calculated by DFT, and not measured, in our plane-wave PAW DFT code. Each is under its method's name: the screened hybrid HSE06; DD-r²SCAN, which is r²SCAN with a share of 1/ε∞ = 0.322 of unscreened exact exchange; the middle-range hybrid HISS; or plain r²SCAN, whose gap is too narrow. The cell has 190 sites, on r²SCAN's lattice, with one mean-value k-point and smooth cutoffs centred on 510 eV (HSE06 and HISS) and 540 eV (DD-r²SCAN and r²SCAN). Each charge's start came from a search of many sites, shapes and spins in r²SCAN and HSE06, on an earlier build. HSE06 relaxed those starts. To find two states that a downhill path joins, one charge's structure is then given the other charge and relaxed. Each method relaxed both states at those spins, and followed each along the line through the minima, with closed shells kept unpolarised. Lower electronic states were searched for at both minima's structures, and not at the other points. The points take a looser SCF tolerance than the default, which moved a test's energy by under 0.2 meV. Where the carrier leaves its orbital on the defect, the difference of the two curves is extended as a straight line. Levels have Kumagai and Oba's correction (Phys. Rev. B 89, 195205), and count from that method's own band edges. The ions beyond the cell are added, as a second vibration that a point charge displaces, to the relaxation energies, Huang–Rhys factors, light, barriers and cross-sections. Cross-sections follow Alkauskas, Yan and Van de Walle (Phys. Rev. B 90, 075202), on each method's anharmonic curves. All take HSE06's electron–phonon coupling with the bands within 26 meV of the edge, uncorrected for the cell's charge, and a point charge's Sommerfeld factor at HSE06's harmonic mean mass. That analysis is by our own code. There is no spin–orbit coupling, dispersion term, vibrational entropy or narrowing of the gap by vibrations.", "lab_check": {"result": "This kind missed most of the marks that were set before it was compared with measurements. Only its levels passed. The figures are HSE06's, mostly for Si, Ge and GaN, and no gate oxide or silicon nitride was checked.", "levels": "Passed in HSE06 and DD-r²SCAN, and missed in the other two. 55 of 57 were found, and missed by 0.13 eV on average (10% of the gap), and by up to 0.67. DD-r²SCAN's missed by 0.13, HISS's by 0.18 and r²SCAN's by 0.28. Differences within a host missed by 0.14 eV, which is 90% of their mean size, though those over 0.2 eV had the right sign in 93% of pairs. The only three in oxides (Ga₂O₃ and ZnO) were all about 0.4 eV too shallow (34 to 71% of their depth). HSE06's gaps of GaN and AlN are 8% too narrow, and the other hybrids' 5 to 16% too wide. Oxides' gaps may be further off.", "relaxation_energies": "Missed. 20 were too large by 0.17 eV on average (53% of the measured mean), as an offset and not a factor, and the other hybrids' were larger still. In GaN about 0.07 eV of that comes from how the measured ones are defined. Changes within a host were good to 28%, and those over 0.1 eV had the right sign in 96% of pairs. Ten phonon energies were 37% too low, largely as they leave out the ions beyond the cell.", "light": "Missed. All 16 energies were too low, by 0.45 eV on average (17%; DD-r²SCAN's missed by 12% and HISS's by 11%) and by up to 1.3 in ZnO, though changes over 0.2 eV within a host all had the right sign. Ten widths in GaN were within 11% on average, but their order was unreliable.", "cross_sections": "Missed badly. 30 of 44 got a value. The 16 that release under three times their relaxation energy were off by a median factor of 10, and by up to 10⁵. The other 14 were off by a median factor of about 6,000, and by up to 10¹⁰ or more, nearly all too low, as were all 7 at attractive centres.", "barriers": "Missed. The cross-sections' own had a value for only 11, which missed by 0.02 eV on average, or as much as their size. Of the 16 classical barriers on the curves, 8 were under 0.1 eV, and the rest were 0.12 to 2.3 eV. So a high barrier or a small cross-section here doesn't show that the real capture is slow."}, "known_error": "A random sample, of 69 levels of 25 defects, was repeated in HSE06 in a cell about twice as large, at one k-point. In gaps over 2 eV the levels moved by 0.3% of the gap on average, the relaxation energies by 1.5% of their mean and the barriers by 5% of theirs. In narrower gaps those were 1.3%, 7% and 27%, the last mostly in a few cases. Cross-sections typically moved under twofold, but at worst by over 10⁵ (in Ge). By the later, fuller set of those repeats, about one in nine distances between the minima, and one in seven Huang–Rhys factors, moved by 10% or more. Searching 26 crossings in all coordinates changed their barriers by about 20% of their mean, and lowered 5 by over 0.1 eV. In a small cell, VASP's HSE06 repeated 172 sums of the two relaxation energies to 0.3% of their mean in the wider gaps, and to 0.5% in the narrower. In one more it ended in another electronic state, and was 55% higher. A barrier that rests on an extended curve is rough. Searching 61 defects again, with three times the random moves, found a lower state at 7 of their 183 stable charges (4%).", "definitions": "Q is the mass-weighted distance along the straight line from the higher charge's minimum (x = 0) to the lower's (x = 1). A charge's relaxation energy is its energy at the other's structure above its own minimum. Its phonon energy is from the cell's curvature along Q about that minimum, and its Huang–Rhys factor counts the phonons in its relaxation. A barrier on the curves is the least classical energy at which the two states meet, with the carrier at its band's edge. Tunnelling or a crossing off the line can make a real activation energy far lower, and a repulsive centre's field adds to it. Marcus's is (released − λ)²/4λ, for the mean relaxation energy λ, where the two are within twofold. A capture is inverted if it releases more than the final charge's relaxation energy. Light's energies are vertical ones, between the level and that band's edge. They're given where they lie in the gap and both charges keep the carrier on the defect, and don't show that it glows. A width is at half height, for a Gaussian. It takes one vibration along the line for all those in the cell, and so is narrower than they would give wherever soft and stiff ones both take part. A cross-section is for direct capture by many phonons alone, into one final structure, and is the coefficient over √(3kT/m), with the density-of-states mass. It leaves out capture through excited or hydrogen-like states, other vibrations, Auger capture and light, so a real one can be far larger. The carrier is taken to be in its band, though many oxides trap holes by themselves. A host's atom between the sites, with an empty site beside it, has sometimes just swung aside by about 1 Å, with its bonds whole. A small v is a vacancy.", "notes_with_values_in_HSE06_unless_they_name_another_method": ["Some of these results are doubtful; see the notes after them."], "band_gap_eV": {"HSE06": 8.11, "DD-r²SCAN": 10.15, "HISS": 9.45, "r²SCAN": 7.15}, "level_above_valence_band_eV": {"HSE06": 0.89, "DD-r²SCAN": 1.95, "HISS": 1.42, "r²SCAN": 0.22}, "distance_between_the_minima_u½Å": {"HSE06": 3.07, "DD-r²SCAN": 3.13, "HISS": 2.95, "r²SCAN": 2.67}, "longest_move_of_an_atom_Å": {"HSE06": 0.26, "DD-r²SCAN": 0.27, "HISS": 0.24, "r²SCAN": 0.22}, "part_of_each_relaxation_energy_from_ions_beyond_the_cell_eV": 0.39, "states": [{"charge": 1, "net_spin_μB": 1, "structure_in_HSE06": "One Ca lies 0.48 Å from a 6-fold site of Al, with 7 O at 2.10 to 2.89 Å. One Zn lies 0.83 Å from a 6-fold site of Al, with 4 O at 1.85 to 2.23 Å. Those two atoms are 3.59 Å apart. Of the host's other atoms, these have drawn together: O–O from 2.53 to 1.47 Å.", "relaxation_is_a_rough_one_from_an_extended_curve_in": "HSE06 and r²SCAN", "relaxation_energy_eV": {"HSE06": 1.38, "DD-r²SCAN": 1.72, "HISS": 1.69, "r²SCAN": 0.93}, "phonon_energy_meV": {"HSE06": 32, "DD-r²SCAN": 34, "HISS": 36, "r²SCAN": 29}, "Huang_Rhys_factor": {"HSE06": 34.0, "DD-r²SCAN": 42.0, "HISS": 39.0, "r²SCAN": 22.0}}, {"charge": 0, "net_spin_μB": 0, "structure_in_HSE06": "One Ca lies 0.44 Å from a 6-fold site of Al, with 6 O at 2.09 to 2.45 Å. One Zn lies 0.57 Å from a 6-fold site of Al, with 5 O at 1.86 to 2.37 Å. Those two atoms are 3.47 Å apart. Of the host's other atoms, these have drawn together: O–O from 2.53 to 1.47 Å. Of the host's other atoms, these have drawn apart: Al–O from 1.86 to 2.43 Å.", "relaxation_energy_eV": {"HSE06": 1.77, "DD-r²SCAN": 1.9, "HISS": 1.89, "r²SCAN": 1.52}, "phonon_energy_meV": {"HSE06": 36, "DD-r²SCAN": 38, "HISS": 40, "r²SCAN": 37}, "Huang_Rhys_factor": {"HSE06": 41.0, "DD-r²SCAN": 43.0, "HISS": 41.0, "r²SCAN": 34.0}}], "electron_capture": {"reaction": "Ca_Al–Zn_Al(+1) + e⁻ → Ca_Al–Zn_Al(0)", "centre": "attractive", "energy_released_eV": {"HSE06": 7.23, "DD-r²SCAN": 8.2, "HISS": 8.03, "r²SCAN": 6.93}, "barrier_on_the_curves_eV": {"HSE06": "over 2.5", "DD-r²SCAN": "over 2.5", "HISS": "over 2.5", "r²SCAN": "over 2.5"}, "Marcus's_barrier_eV": {"HSE06": "over 2.5", "DD-r²SCAN": "over 2.5", "HISS": "over 2.5", "r²SCAN": "over 2.5"}, "emitted_light_eV": {"HSE06": 5.46, "DD-r²SCAN": 6.3, "HISS": 6.14, "r²SCAN": 5.41}, "its_width_at_0_K_eV": {"HSE06": 0.71, "DD-r²SCAN": 0.72, "HISS": 0.74, "r²SCAN": 0.72}, "absorbed_light_that_frees_the_carrier_eV": {"DD-r²SCAN": 9.92}, "doubts_on_the_cross_section": "In HSE06 the capture releases over three times its relaxation energy, where one vibration gives far too little, and other routes usually take over. An attractive centre often captures much faster through its hydrogen-like states.", "direct_multiphonon_cross_section_at_300_K_cm²": {"HSE06": "under 1e-24", "DD-r²SCAN": "under 1e-24", "HISS": "under 1e-24", "r²SCAN": "under 1e-24"}, "in_HSE06": {"coupling_eV_per_u½Å": 0.014, "coupling_taken_at": "Ca_Al–Zn_Al(+1)", "Sommerfeld_factor_at_300_K": 10.0}}, "hole_capture": {"reaction": "Ca_Al–Zn_Al(0) + h⁺ → Ca_Al–Zn_Al(+1)", "centre": "neutral", "energy_released_eV": {"HSE06": 0.89, "DD-r²SCAN": 1.95, "HISS": 1.42, "r²SCAN": 0.22}, "barrier_rests_on_an_extended_curve_in": "HSE06, DD-r²SCAN and r²SCAN", "barrier_on_the_curves_eV": {"HSE06": 0.06, "DD-r²SCAN": 0.01, "HISS": 0.02}, "Marcus's_barrier_eV": {"HSE06": 0.08, "DD-r²SCAN": 0.0, "HISS": 0.02, "r²SCAN": 0.21}, "emitted_light_eV": {"DD-r²SCAN": 0.23}, "absorbed_light_that_frees_the_carrier_eV": {"HSE06": 2.66, "DD-r²SCAN": 3.85, "HISS": 3.31, "r²SCAN": 1.74}, "direct_multiphonon_cross_section_at_300_K_cm²": {"HSE06": 3.3e-15, "DD-r²SCAN": 1.4e-14, "HISS": 1e-14, "r²SCAN": 1e-16}, "its_range_among_the_hybrids_in_decades": 0.6, "in_HSE06": {"coupling_eV_per_u½Å": 0.027, "coupling_taken_at": "Ca_Al–Zn_Al(+1)", "Sommerfeld_factor_at_300_K": 1.0, "coefficient_at_300_K_cm³_per_s": 2.7e-08, "cross_section_cm²": {"150 K": 3.8e-15, "450 K": 3.2e-15}, "its_activation_energy_near_300_K_eV": 0.0}}, "agreement_between_methods": {"the_level_lies": {"in the gap's lower half": "HSE06, DD-r²SCAN, HISS and r²SCAN"}, "the_lower_barrier_on_the_curves_is": {"the hole's": "HSE06, DD-r²SCAN, HISS and r²SCAN"}, "the_electron's_capture_is": {"inverted": "HSE06, DD-r²SCAN, HISS and r²SCAN"}, "the_hole's_capture_is": {"not inverted": "HSE06, HISS and r²SCAN", "inverted": "DD-r²SCAN"}, "range_of_λ_among_the_hybrids_as_percent_of_its_mean": 14}, "atoms_in_HSE06": {"orbital_that_takes_the_carrier": "By Löwdin's projections at x = 0.5 and one k-point, which can make like atoms differ, it has 65% on O11 (mostly p) and 16% on O13 (mostly p), and 4% on the half of the atoms that is furthest from the defect.", "bonds_and_near_distances_that_change_most_Å_from_+1_to_0": ["O11–O13 2.38 → 2.65", "Al1–O11 2.170 → 1.970", "Al3–O10 2.230 → 2.429", "Al2–O6 2.190 → 1.992", "Al4–O12 1.924 → 2.072", "Al4–O11 1.960 → 1.850", "Al5–O14 1.864 → 1.961"], "columns": "atom | place at x = 0, in Å from the defect's middle | move to x = 1, in Å | moments at x = 0 and 1, in μB | Bader charges likewise", "nearest_atoms": ["Ca1 | -0.03 -1.24 -1.29 | 0.01 -0.04 -0.02 | 0.00 0.00 | 1.57 1.56", "Zn1 | 0.03 1.24 1.29 | 0.05 0.03 -0.25 | 0.01 0.00 | 1.35 1.37", "O1 | 0.88 2.89 1.31 | -0.01 0.04 0.04 | 0.01 0.00 | -1.61 -1.62", "O2 | 1.08 -0.28 1.26 | -0.02 0.00 0.02 | 0.01 0.00 | -1.61 -1.62", "O3 | -1.83 1.17 1.41 | 0.04 0.00 0.01 | 0.00 0.00 | -1.62 -1.63", "O4 | 1.98 -1.62 -0.82 | 0.01 0.01 0.00 | 0.00 0.00 | -1.67 -1.67", "O5 | -0.99 -3.05 -0.83 | -0.01 -0.01 0.01 | 0.00 0.00 | -1.67 -1.68", "O6 | -0.70 0.88 -0.78 | -0.18 -0.15 -0.04 | 0.02 0.00 | -0.86 -0.89", "O7 | 0.80 -0.12 -3.13 | 0.00 -0.01 -0.01 | 0.01 0.00 | -1.68 -1.69", "O8 | -1.47 -1.46 -3.08 | 0.00 -0.01 0.00 | 0.00 0.00 | -1.69 -1.69", "O9 | 0.82 -2.75 -3.07 | 0.01 -0.01 0.00 | 0.00 0.00 | -1.69 -1.69", "O10 | -0.77 2.33 -0.96 | -0.09 -0.13 0.05 | 0.00 0.00 | -0.90 -0.88", "Al1 | 0.08 1.35 -2.49 | 0.08 -0.03 0.12 | 0.01 0.00 | 2.58 2.58", "O11 | 1.73 1.19 -1.09 | -0.17 0.04 0.10 | 0.72 0.00 | -1.06 -1.69", "Al2 | -2.50 -0.02 0.10 | 0.01 0.00 -0.01 | 0.00 0.00 | 2.58 2.58", "Al3 | 0.12 4.08 0.09 | 0.03 0.06 0.04 | 0.00 0.00 | 2.59 2.58", "Al4 | 2.57 -0.17 0.04 | -0.09 0.11 -0.08 | 0.01 0.00 | 2.59 2.59", "O12 | 3.25 -1.40 1.36 | 0.00 0.01 0.00 | 0.00 0.00 | -1.72 -1.72", "Al5 | 2.53 2.74 -1.74 | -0.07 -0.11 0.04 | 0.01 0.00 | 2.59 2.59", "O13 | 3.15 1.37 -2.99 | 0.04 0.02 -0.07 | 0.16 0.00 | -1.60 -1.73", "O14 | 3.17 3.93 -3.03 | 0.00 -0.02 0.02 | 0.00 0.00 | -1.73 -1.72"]}, "curves_in_HSE06": {"columns": "x | Q in u½Å | the cell's energy in eV above its own minimum, of Ca_Al–Zn_Al(+1) | of Ca_Al–Zn_Al(0). Brackets mark a point that the curve leaves out, as one charge's electrons are changing their state there or before it, and a dash one that wasn't obtained.", "points": ["-1.41 | -4.33 | 2.618 | 7.769", "-1.06 | -3.24 | 1.413 | 5.638", "-0.70 | -2.16 | 0.610 | 3.890", "-0.35 | -1.09 | 0.150 | 2.480", "0.00 | 0.00 | 0.000 | 1.374", "0.25 | 0.77 | 0.071 | 0.785", "0.50 | 1.53 | 0.274 | 0.355", "0.75 | 2.30 | 0.576 | 0.090", "1.00 | 3.07 | (0.835) | 0.000", "1.31 | 4.02 | (1.023) | 0.151", "1.62 | 4.96 | – | 0.617", "1.92 | 5.88 | – | 1.421", "2.21 | 6.79 | – | 2.630"]}, "host_crystal": {"primitive_cell_Å": ["-4.7596 0.0000 0.0000", "2.3798 -4.1219 0.0000", "-2.3798 1.3740 4.3321"], "supercell_matrix": [[-2, -3, -1], [0, 2, -1], [3, 0, -1]], "nearest_image_Å": 12.7, "means_over_directions_in_r²SCAN": {"optical_permittivity": 3.1, "static_permittivity": 10.1, "mean_longitudinal_optical_phonon_meV": 108}, "masses_of_one_band_and_valley_in_HSE06": {"electron": {"density_of_states": 0.38, "harmonic_mean": 0.38}, "hole": {"density_of_states": 2.1, "harmonic_mean": 0.9}}}, "notes_on_the_results": {"notes_with_values_in_HSE06_unless_they_name_another_method": ["The search for starts, in HSE06 or r²SCAN, met a state well under its own lowest Ca_Al–Zn_Al(+1), at this charge or another, in which the host had rearranged further or another defect had formed. That state wasn't taken as a start.", "In r²SCAN the search's lowest Ca_Al–Zn_Al(+1) had a net spin of 3 μB, but that method's values here are at HSE06's spin.", "In r²SCAN the search's lowest Ca_Al–Zn_Al(0) had a net spin of 2 μB, but that method's values here are at HSE06's spin."]}, "run_times": ["HSE06 relaxation and search for lower electronic states in our DFT code, 3 runs (190 atoms): 22 to 39 s each on one H100.", "HSE06 in our DFT code: both charges' relaxations, the points of both curves, and the searches for lower electronic states (190 atoms): 209 s on one H100.", "HSE06 relaxation of the perfect supercell, and band edges in the primitive cell, in our DFT code (190 atoms): 22 s on one H200.", "HSE06 electron–phonon couplings with the band edges in our DFT code (190 atoms): 134 s on one H100.", "DD-r²SCAN in our DFT code: both charges' relaxations, the points of both curves, and the searches for lower electronic states (190 atoms): 267 s on one H100.", "DD-r²SCAN relaxation of the perfect supercell, and band edges in the primitive cell, in our DFT code (190 atoms): 14 s on one H200.", "HISS in our DFT code: both charges' relaxations, the points of both curves, and the searches for lower electronic states (190 atoms): 211 s on one H100.", "HISS relaxation of the perfect supercell, and band edges in the primitive cell, in our DFT code (190 atoms): 28 s on one H200.", "r²SCAN in our DFT code: both charges' relaxations, the points of both curves, and the searches for lower electronic states (190 atoms): 597 s on 32 vCPUs (Intel Xeon 6975P-C).", "r²SCAN relaxation of the perfect supercell, and band edges in the primitive cell, in our DFT code (190 atoms): 12 s on 32 vCPUs (AMD EPYC)."]}